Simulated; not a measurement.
{"formula": "MnBr2F8", "space_group": "P-1", "property": "relaxed structure and formation energy", "method": {"name": "r²SCAN+rVV10", "program": "dft", "known_error": "On crystals of molecules or chains in our tests, it missed measured formation enthalpies by 0.07 eV per atom and volumes by 3% on average; but in 131 F-rich crystals, r²SCAN+rVV10, mostly without a U, made every volume smaller than the measured one, by 6% on average. Its competing phases and elements may have used any of our builds. Put on one zero, their energies agreed within 0.13 meV per atom in nine of ten, but about one magnetic run in fifty ended in another state."}, "notes": ["A learned potential took the relaxation's first steps, and DFT finished it. No distortion of lower symmetry was looked for, except any that an order of spins or orbitals brings, so the crystal may be unstable against one.", "The hull is built from a list of measured and predicted phases of these elements, in the same method. Most of those were relaxed by a learned potential and then loosely by DFT, which in a few left the potential's cell as it was.", "In our tests the cohesive energies of 22 transition metals missed by 0.4 eV per atom on average, and a compound carries its elements' errors in proportion.", "A label such as F1 counts that element's sites, in the structure's order.", "Our list of phases has no other structure of this formula, so none was compared.", "Without a U, the gap in r²SCAN+rVV10 of a compound with moments on an open d shell can be several times too narrow.", "r²SCAN+rVV10 can choose the wrong magnetic order, or give one to a crystal that really has none."], "caution": "Some of these results are doubtful; see the notes after them.", "values": {"formation_energy_eV_per_atom": -1.426, "energy_above_hull_meV_per_atom": 225, "cohesive_energy_eV_per_atom": 2.66, "band_gap_eV": 1.03, "gap_is_direct": false, "least_direct_gap_eV": 1.92, "density_g_per_cm3": 3.86, "volume_Å3_per_atom": 14.35, "magnetic_order": "ferromagnetic", "kind_of_order_is_decided_in_this_method": false, "net_moment_μB_per_formula_unit": 5.0, "dimensions_of_bonding": 1, "is_polar": false, "nearest_neighbours_Å": {"Mn–F": 1.77, "Br–F": 1.85}, "neighbours": {"Mn": "6 F (2 at 1.77, 2 at 1.92 and 2 at 2.25 Å) [MnF₆ octahedron, uneven bonds, angles 82 to 98°]", "Br": "3 F (1 at 1.85, 1 at 1.90 and 1 at 2.02 Å) and 1 Br at 2.80 Å", "F1": "1 Mn at 1.77 Å", "F2": "1 Br at 1.85 Å and 1 Mn at 2.25 Å (Br–F–Mn 122°)", "F3": "1 Mn at 1.92 Å and 1 Br at 2.02 Å (Mn–F–Br 123°)", "F4": "1 Br at 1.90 Å"}, "lowest_mixture_of_other_formulas": [{"formula": "BrF3", "space_group": "Cmc2_1", "share_of_atoms": 0.485, "formation_energy_eV_per_atom": -0.96, "structure_is_from": "the Materials Project"}, {"formula": "MnF4", "space_group": "I4_1/a", "share_of_atoms": 0.455, "formation_energy_eV_per_atom": -2.61, "structure_is_from": "the Materials Project"}, {"formula": "Br2", "share_of_atoms": 0.061}], "energy_above_that_mixture_meV_per_atom": 225}, "structure": {"cell": {"a": 4.889, "b": 5.565, "c": 6.452, "alpha": 112.21, "beta": 96.29, "gamma": 98.89}, "sites": [["Mn", "1a", 0, 0, 0], ["Br", "2i", 0.2442, 0.201, 0.5755], ["F", "2i", 0.1606, 0.7694, 0.8077], ["F", "2i", 0.2002, 0.2982, 0.8751], ["F", "2i", 0.2968, 0.0646, 0.2472], ["F", "2i", 0.3756, 0.6063, 0.3371]], "relaxed_in": "r²SCAN+rVV10", "before_relaxation": {"source": "a calculated one from the Alexandria database", "space_group": "P-1", "cell": {"a": 5.389, "b": 6.235, "c": 6.486, "alpha": 96.86, "beta": 107.91, "gamma": 106.5}, "sites": [["Mn", "1a", 0, 0, 0], ["Br", "2i", 0.2489, 0.1962, 0.5785], ["F", "2i", 0.1664, 0.8301, 0.8845], ["F", "2i", 0.1847, 0.2732, 0.8447], ["F", "2i", 0.3117, 0.0989, 0.2976], ["F", "2i", 0.3741, 0.6031, 0.2991]]}}, "notes_on_the_results": {"notes": ["The crystal's relaxation moved far from the starting structure.", "Through its 6 F, Mn shares corners with 4 Br. Through its 3 F, Br shares corners with 2 Mn.", "The strongest bonds, judged by their lengths, form chains, and the shortest contact between those is F–F at 2.77 Å.", "The formation energy is relative to antiferromagnetic δ-Mn (lower in r²SCAN+rVV10 than its usual form), solid Br₂ and F₂ molecules.", "The magnetic order is undecided, since the lowest states are too close to rank with confidence.", "The band gap runs from the top of the valence bands at a point near k = (0.2, 0.49, −0.27) in the majority spin to the bottom of the conduction bands at a point near k = (−0.23, 0.08, 0.27) in the other. The least direct gap within one spin lies at a point near k = (−0.33, 0.18, 0.13). Here k is in the reciprocal axes of the conventional cell."]}, "run_times": {"relaxation_and_ground_state": ["The learned potential PET-OMat, first guess at the structure, which DFT may not use (11 atoms): 12 s on 4 vCPUs (AMD EPYC).", "r²SCAN+rVV10 single point, 19 runs (spin-polarised): from 3 s (11 atoms, 60 k-points, light settings) to 41 s (22 atoms, 84 k-points, light settings) on 16 vCPUs, summing to 3.3 min.", "r²SCAN+rVV10 relaxation, 6 runs (spin-polarised): from 10 s (11 atoms, 60 k-points, 2 steps) to 87 s (44 atoms, 72 k-points, 2 steps) on 16 vCPUs (Intel Xeon), summing to 3.7 min.", "r²SCAN+rVV10 single point with band energies, 3 runs (11 atoms, 288 k-points, spin-polarised): from 16 s (bands at 205 k-points) to 22 s (bands at 30 k-points) on 16 vCPUs (Intel Xeon), summing to 58 s.", "Together these used 2.1 vCPU-hours."]}}